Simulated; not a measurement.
{"formula": "Cd2B2O5", "space_group": "P-1", "property": "lattice thermal conductivity", "of": {"temperature_K": 300}, "method": {"name": "the phonons' Boltzmann equation with three-phonon, four-phonon and isotope scattering, and wave-like tunnelling between branches, on forces from r²SCAN", "program": "The DFT code, phono3py 4.13 and FourPhonon 1.3, with our own scripts for the force constants", "known_error": "In our test of r²SCAN near 300 K on 7 crystals with such strongly damped phonons, it was typically a factor of 1.4 from the measured value, and mostly too low."}, "notes": ["The conductivity is a mean over directions, for the perfect lattice as it is at 0 K, whether or not that survives to this temperature.", "The force constants were fitted to the forces in 142 randomly displaced supercells, with Born charges found by perturbation theory with r²SCAN.", "The strongest bonds set the cubic forces' share, which says little of a loosely held atom.", "The carriers' medians are weighted by the heat that each mode carries, and that of the free path needn't be the product of the other two. These medians follow whichever modes still carry the heat, so more scattering can raise them.", "Branches are counted from the lowest at each wavevector.", "The phonons' mesh has 385 wavevectors, and a listed mode's share of the heat is that of all its equivalent wavevectors together. The modes nearest Γ also stand for the longer waves that the mesh misses, so their shares, and those of the lowest frequencies, depend on the mesh. The four-phonon rates are sampled at random, so the lifetime and share of a mode that is scattered mostly that way can be far off.", "Tunnelling between branches is in the conductivity, and is left out of the shares of the heat and of the medians.", "An element's sites are numbered in the order in which the structure lists them.", "Wavevectors q are in the reciprocal axes of the conventional cell.", "The remaining notes are on the crystal's structure and ground state.", "The gap in r²SCAN is typically 20 to 30% too narrow, by our tests."], "caution": "Some of these results are doubtful; see the notes after them.", "values": {"conductivity_W_per_m_K": 2.4, "conductivity_by_axis_W_per_m_K": {"a": 2.9, "b": 2.3, "c": 2.2}, "principal_conductivities_W_per_m_K": [1.9, 2.2, 3.1], "isotopically_pure_conductivity_W_per_m_K": 2.5, "conductivity_in_100_nm_grains_W_per_m_K": 1.9, "conductivity_by_axis_within_one_100_nm_grain_W_per_m_K": {"a": 2.2, "b": 1.8, "c": 1.7}, "frequency_below_which_heat_is_carried_in_100_nm_grains_cm-1": {"50%": 57, "90%": 218}, "percent_of_heat_by_the_lowest_three_branches_in_100_nm_grains": 61, "lattice_thermal_diffusivity_mm2_per_s": 1.0, "isochoric_heat_capacity_MJ_per_m3_K": 2.33, "heat_carriers": {"median_free_path_nm": 18, "median_speed_km_per_s": 2.4, "median_lifetime_ps": 6.6, "percent_of_heat_capacity_that_carries_half_the_heat": 0.7}, "frequency_below_which_heat_is_carried_cm-1": {"50%": 45, "90%": 149}, "percent_of_heat_by_frequency_cm-1": {"0 to 50": 55, "50 to 100": 27, "100 to 150": 9, "150 to 200": 2, "200 to 250": 2, "250 to 300": 2, "over 300": 4}, "percent_of_heat_by_branch": {"1": 23, "2": 29, "3": 18, "4": 3, "5": 3, "6": 3, "7 to 54": 21}, "modes_that_carry_the_most_heat": [{"branch": 3, "at": "q = (1/11, 0, 0)", "equivalent_wavevectors": 2, "frequency_cm-1": 45, "speed_km_per_s": 5.0, "lifetime_ps": 18, "percent_of_heat": 4.9}, {"branch": 2, "at": "q = (1/11, 0, −1/5)", "equivalent_wavevectors": 2, "frequency_cm-1": 27, "speed_km_per_s": 2.8, "lifetime_ps": 62, "percent_of_heat": 4.1}, {"branch": 3, "at": "q = (0, 0, 1/5)", "equivalent_wavevectors": 2, "frequency_cm-1": 43, "speed_km_per_s": 5.7, "lifetime_ps": 15, "percent_of_heat": 3.8}, {"branch": 2, "at": "q = (1/11, 0, 0)", "equivalent_wavevectors": 2, "frequency_cm-1": 23, "speed_km_per_s": 3.3, "lifetime_ps": 32, "percent_of_heat": 3.8}, {"branch": 2, "at": "q = (0, 0, 1/5)", "equivalent_wavevectors": 2, "frequency_cm-1": 20, "speed_km_per_s": 3.0, "lifetime_ps": 39, "percent_of_heat": 2.7}, {"branch": 1, "at": "q = (1/11, 0, −1/5)", "equivalent_wavevectors": 2, "frequency_cm-1": 23, "speed_km_per_s": 2.4, "lifetime_ps": 43, "percent_of_heat": 2.1}, {"branch": 1, "at": "q = (1/11, 0, 0)", "equivalent_wavevectors": 2, "frequency_cm-1": 20, "speed_km_per_s": 2.6, "lifetime_ps": 25, "percent_of_heat": 1.8}, {"branch": 3, "at": "q = (0, 1/7, 0)", "equivalent_wavevectors": 2, "frequency_cm-1": 44, "speed_km_per_s": 5.4, "lifetime_ps": 6.9, "percent_of_heat": 1.7}], "heat_capacity_weighted_anharmonic_linewidth_percent_of_frequency": 4.2, "cubic_forces_at_classical_thermal_displacements_percent_of_harmonic": 14, "four_phonon_percent_of_heat_carrying_phonons_scattering": 20, "tunnelling_percent_of_conductivity": 16}, "structure": {"cell": {"a": 3.45, "b": 6.372, "c": 9.965, "alpha": 105.72, "beta": 90.78, "gamma": 91.82}, "sites": [["Cd", "2i", 0.2257, 0.3473, 0.0924], ["Cd", "2i", 0.2495, 0.7764, 0.6255], ["B", "2i", 0.3227, 0.8745, 0.1813], ["B", "2i", 0.3284, 0.3274, 0.656], ["O", "2i", 0.2007, 0.0802, 0.1981], ["O", "2i", 0.2569, 0.2922, 0.5177], ["O", "2i", 0.2713, 0.705, 0.0645], ["O", "2i", 0.2737, 0.524, 0.7495], ["O", "2i", 0.4767, 0.1527, 0.6999]], "relaxed_in": "r²SCAN", "starting_structure": "a measured one from the Crystallography Open Database"}, "ground_state": {"method": "r²SCAN", "program": "dft", "energy_above_hull_meV_per_atom": 0, "magnetic_order": "none"}, "notes_on_the_results": {"notes": ["The direction of the lowest principal value lies 34° from b.", "The conductivity would be 23% higher without four-phonon scattering, and unchanged in the relaxation-time approximation.", "Our own correction for the longest sound waves, which phono3py's mesh samples poorly, gives 15% of the conductivity.", "The grains' walls are taken to scatter every phonon. The conductivity in grains includes 0.40 W/(m K) of tunnelling, which was calculated again with the walls' scattering added to the modes' widths. The values by axis within one grain include tunnelling.", "Tunnelling isn't calculated again for the mean values without four-phonon scattering and with one isotope of each element, but is held at 0.40 W/(m K).", "By the fitted force constants, the lowest optical mode at Γ is 60 cm⁻¹, moving the atoms mostly along a, with 75% of its kinetic energy on Cd (45% on Cd2 and 30% on Cd1) and 24% on O (15% on O2); and the lowest mode of the waves that double the cell, at q = (0, 0, 1/2), is 28 cm⁻¹, with 70% of its kinetic energy on Cd (46% on Cd1 and 23% on Cd2) and 25% on O. Under 40 cm⁻¹ the fit can be off by tens of cm⁻¹, and can hide a weak instability. A mode can be low because its atoms are heavy, so these shares needn't show which atom is held most loosely.", "At 300 K its phonons are strongly damped. Heat then also shifts their frequencies, which is left out, and can change the value by a third or more.", "A separate calculation of its harmonic spectrum, by frozen waves, found no imaginary mode at its own wavevectors."]}, "run_times": {"this_property": ["Drawing of randomly displaced supercells: 3 s on 4 vCPUs (AMD EPYC).", "r²SCAN single point, 120 runs: from 4 s (54 atoms, 2×2×2 k-mesh) to 24 s (90 atoms, 8 k-points) on 16 vCPUs, summing to 20 min.", "r²SCAN single point, 26 runs: from 15 s (90 atoms, 2 k-points) to 24 s (72 atoms, 4 k-points) on 4 vCPUs (AMD EPYC), summing to 8.8 min.", "r²SCAN DFPT permittivity and Born charges with their ground state (18 atoms, 48 k-points, further k-points of its own for the field's response): 27 s on 16 vCPUs (AMD EPYC).", "phono3py and FourPhonon, phonon Boltzmann transport with three-phonon scattering and randomly sampled four-phonon processes, after a fit of force constants to given forces (18 atoms, 385 three-phonon q-points): 15 min on 16 vCPUs (AMD EPYC).", "Together these used 10 vCPU-hours."]}}